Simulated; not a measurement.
{"series": "A free film of rutile (P4₂/mnm) SnO2 with (110) faces, 6 layers of cations thick, in a 2×1 cell, at its crystal's own lattice, bare, doped with 1 × (a dopant's neutral group) in the cell", "what_changes": "the dopant", "about": "These values are gathered from the members' own records, and the series may have further members that aren't given here. A pair of members is compared in the methods that have both. The methods disagree on it if two put it in opposite orders, each by more than any stated margin, and it's otherwise too close to tell if one is within that margin. Signs are counted likewise. A percentage is null where the mean size is within the margin. Agreement between methods doesn't show that they're right.", "quantities": [{"quantity": "the segregation energy from the middle to the top layer, in eV for each atom of the first-named dopant", "methods_and_checks": ["Single points, in VASP unless another code is named, on r²SCAN+rVV10 structures that the learned potential PET-MAD searched, at 0 K with static nuclei. One-shot HSE06 is HSE06's energy and levels on r²SCAN+rVV10's orbitals, without self-consistency. Each member is in the lowest form that was found to keep its phase and its dopants' depth, and their sites in those needn't be alike. r²SCAN+rVV10's segregation energies, against 4 estimated from annealed surfaces (Y in ZrO2 and Al2O3, Ca in MgO and Mg in Al2O3): 143% off on average (our mark is 50%), and 3 are too large in size; 4 of 4 have the right sign. This missed our marks. Their trends across dopants, and the solution energies, are unchecked. A search with twice the effort, from another seed, found a lower form, by over 0.05 eV a cell, in 3 of 35 of the dopants' depths that keep their phase. The largest gain was 1.05 eV a cell, or 70% of their mean solution energy."], "members": [{"member": "2 N for O and 1 O vacancy", "r²SCAN+rVV10": -1.272, "r²SCAN": -1.226, "PBEsol": -1.083, "LDA": -1.15, "one-shot HSE06": -1.169}, {"member": "1 Zn for Sn and 1 O vacancy", "r²SCAN+rVV10": -1.97, "r²SCAN": -1.888, "PBEsol": -1.633, "LDA": -1.668, "one-shot HSE06": -1.878}, {"member": "2 Al for Sn and 1 O vacancy", "r²SCAN+rVV10": -0.313, "r²SCAN": -0.287, "PBEsol": -0.189, "LDA": -0.167, "one-shot HSE06": -0.3}, {"member": "2 Ga for Sn and 1 O vacancy", "r²SCAN+rVV10": -0.592, "r²SCAN": -0.578, "PBEsol": -0.506, "LDA": -0.484, "one-shot HSE06": -0.61}, {"member": "2 In for Sn and 1 O vacancy", "r²SCAN+rVV10": -1.19, "r²SCAN": -1.153, "PBEsol": -1.038, "LDA": -1.072, "one-shot HSE06": -1.149}, {"member": "1 Ge for Sn", "r²SCAN+rVV10": -0.147, "r²SCAN": -0.158, "PBEsol": -0.132, "LDA": -0.09, "one-shot HSE06": -0.136}, {"member": "1 Ti for Sn", "r²SCAN+rVV10": -0.602, "r²SCAN": -0.599, "PBEsol": -0.521, "LDA": -0.556, "one-shot HSE06": -0.639}], "agreement": {"margin": 0.03, "all methods": {"on_each_member's_sign": {"agree": 7, "disagree": 0}, "on_each_pair's_order": {"agree": 19, "disagree": 0, "too_close_to_tell": 2}}, "r²SCAN against r²SCAN+rVV10": {"on_each_member's_sign": {"agree": 7, "disagree": 0}, "on_each_pair's_order": {"agree": 20, "disagree": 0, "too_close_to_tell": 1}, "mean_difference": 0.0281, "mean_absolute_difference_as_percent_of_the_mean_size": 3.6, "mean_absolute_difference_in_changes_between_members_as_percent_of_their_mean_size": 4.9}, "PBEsol against r²SCAN+rVV10": {"on_each_member's_sign": {"agree": 7, "disagree": 0}, "on_each_pair's_order": {"agree": 20, "disagree": 0, "too_close_to_tell": 1}, "mean_difference": 0.141, "mean_absolute_difference_as_percent_of_the_mean_size": 16.2, "mean_absolute_difference_in_changes_between_members_as_percent_of_their_mean_size": 15.6}, "LDA against r²SCAN+rVV10": {"on_each_member's_sign": {"agree": 7, "disagree": 0}, "on_each_pair's_order": {"agree": 20, "disagree": 0, "too_close_to_tell": 1}, "mean_difference": 0.128, "mean_absolute_difference_as_percent_of_the_mean_size": 14.8, "mean_absolute_difference_in_changes_between_members_as_percent_of_their_mean_size": 12.0}, "one-shot HSE06 against r²SCAN+rVV10": {"on_each_member's_sign": {"agree": 7, "disagree": 0}, "on_each_pair's_order": {"agree": 19, "disagree": 0, "too_close_to_tell": 2}, "mean_difference": 0.0293, "mean_absolute_difference_as_percent_of_the_mean_size": 5.2, "mean_absolute_difference_in_changes_between_members_as_percent_of_their_mean_size": 8.4}}}, {"quantity": "the segregation energy from the middle to the second layer, in eV for each atom of the first-named dopant", "methods_and_checks": ["Single points, in VASP unless another code is named, on r²SCAN+rVV10 structures that the learned potential PET-MAD searched, at 0 K with static nuclei. One-shot HSE06 is HSE06's energy and levels on r²SCAN+rVV10's orbitals, without self-consistency. Each member is in the lowest form that was found to keep its phase and its dopants' depth, and their sites in those needn't be alike. r²SCAN+rVV10's segregation energies, against 4 estimated from annealed surfaces (Y in ZrO2 and Al2O3, Ca in MgO and Mg in Al2O3): 143% off on average (our mark is 50%), and 3 are too large in size; 4 of 4 have the right sign. This missed our marks. Their trends across dopants, and the solution energies, are unchecked. A search with twice the effort, from another seed, found a lower form, by over 0.05 eV a cell, in 3 of 35 of the dopants' depths that keep their phase. The largest gain was 1.05 eV a cell, or 70% of their mean solution energy."], "members": [{"member": "2 N for O and 1 O vacancy", "r²SCAN+rVV10": -0.157, "r²SCAN": -0.134, "PBEsol": -0.152, "LDA": -0.131, "one-shot HSE06": -0.077}, {"member": "1 Zn for Sn and 1 O vacancy", "r²SCAN+rVV10": -0.115, "r²SCAN": -0.095, "PBEsol": -0.055, "LDA": -0.082, "one-shot HSE06": -0.091}, {"member": "2 Al for Sn and 1 O vacancy", "r²SCAN+rVV10": 0.101, "r²SCAN": 0.103, "PBEsol": 0.095, "LDA": 0.109, "one-shot HSE06": 0.123}, {"member": "2 Ga for Sn and 1 O vacancy", "r²SCAN+rVV10": 0.035, "r²SCAN": 0.039, "PBEsol": 0.044, "LDA": 0.048, "one-shot HSE06": 0.044}, {"member": "2 In for Sn and 1 O vacancy", "r²SCAN+rVV10": -0.095, "r²SCAN": -0.094, "PBEsol": -0.093, "LDA": -0.078, "one-shot HSE06": -0.09}, {"member": "1 Ge for Sn", "r²SCAN+rVV10": -0.046, "r²SCAN": -0.052, "PBEsol": -0.064, "LDA": -0.03, "one-shot HSE06": -0.038}, {"member": "1 Ti for Sn", "r²SCAN+rVV10": -0.085, "r²SCAN": -0.09, "PBEsol": -0.098, "LDA": -0.074, "one-shot HSE06": -0.082}], "agreement": {"margin": 0.03, "all methods": {"on_each_member's_sign": {"agree": 6, "disagree": 0, "too_close_to_tell": 1}, "on_each_pair's_order": {"agree": 13, "disagree": 0, "too_close_to_tell": 8}}, "r²SCAN against r²SCAN+rVV10": {"on_each_member's_sign": {"agree": 7, "disagree": 0}, "on_each_pair's_order": {"agree": 18, "disagree": 0, "too_close_to_tell": 3}, "mean_difference": 0.00557, "mean_absolute_difference_as_percent_of_the_mean_size": 9.6, "mean_absolute_difference_in_changes_between_members_as_percent_of_their_mean_size": 12.5}, "PBEsol against r²SCAN+rVV10": {"on_each_member's_sign": {"agree": 7, "disagree": 0}, "on_each_pair's_order": {"agree": 16, "disagree": 0, "too_close_to_tell": 5}, "mean_difference": 0.00557, "mean_absolute_difference_as_percent_of_the_mean_size": 17.8, "mean_absolute_difference_in_changes_between_members_as_percent_of_their_mean_size": 25.7}, "LDA against r²SCAN+rVV10": {"on_each_member's_sign": {"agree": 6, "disagree": 0, "too_close_to_tell": 1}, "on_each_pair's_order": {"agree": 18, "disagree": 0, "too_close_to_tell": 3}, "mean_difference": 0.0177, "mean_absolute_difference_as_percent_of_the_mean_size": 19.6, "mean_absolute_difference_in_changes_between_members_as_percent_of_their_mean_size": 9.7}, "one-shot HSE06 against r²SCAN+rVV10": {"on_each_member's_sign": {"agree": 7, "disagree": 0}, "on_each_pair's_order": {"agree": 15, "disagree": 0, "too_close_to_tell": 6}, "mean_difference": 0.0216, "mean_absolute_difference_as_percent_of_the_mean_size": 23.8, "mean_absolute_difference_in_changes_between_members_as_percent_of_their_mean_size": 25.2}}}, {"quantity": "the segregation energy from the second to the top layer, in eV for each atom of the first-named dopant", "methods_and_checks": ["Single points, in VASP unless another code is named, on r²SCAN+rVV10 structures that the learned potential PET-MAD searched, at 0 K with static nuclei. One-shot HSE06 is HSE06's energy and levels on r²SCAN+rVV10's orbitals, without self-consistency. Each member is in the lowest form that was found to keep its phase and its dopants' depth, and their sites in those needn't be alike. r²SCAN+rVV10's segregation energies, against 4 estimated from annealed surfaces (Y in ZrO2 and Al2O3, Ca in MgO and Mg in Al2O3): 143% off on average (our mark is 50%), and 3 are too large in size; 4 of 4 have the right sign. This missed our marks. Their trends across dopants, and the solution energies, are unchecked. A search with twice the effort, from another seed, found a lower form, by over 0.05 eV a cell, in 3 of 35 of the dopants' depths that keep their phase. The largest gain was 1.05 eV a cell, or 70% of their mean solution energy."], "members": [{"member": "2 N for O and 1 O vacancy", "r²SCAN+rVV10": -1.116, "r²SCAN": -1.092, "PBEsol": -0.931, "LDA": -1.019, "one-shot HSE06": -1.092}, {"member": "1 Zn for Sn and 1 O vacancy", "r²SCAN+rVV10": -1.855, "r²SCAN": -1.792, "PBEsol": -1.577, "LDA": -1.586, "one-shot HSE06": -1.787}, {"member": "2 Al for Sn and 1 O vacancy", "r²SCAN+rVV10": -0.414, "r²SCAN": -0.39, "PBEsol": -0.284, "LDA": -0.276, "one-shot HSE06": -0.423}, {"member": "2 Ga for Sn and 1 O vacancy", "r²SCAN+rVV10": -0.628, "r²SCAN": -0.617, "PBEsol": -0.55, "LDA": -0.532, "one-shot HSE06": -0.654}, {"member": "2 In for Sn and 1 O vacancy", "r²SCAN+rVV10": -1.095, "r²SCAN": -1.059, "PBEsol": -0.945, "LDA": -0.994, "one-shot HSE06": -1.06}, {"member": "1 Ge for Sn", "r²SCAN+rVV10": -0.101, "r²SCAN": -0.106, "PBEsol": -0.068, "LDA": -0.06, "one-shot HSE06": -0.099}, {"member": "1 Ti for Sn", "r²SCAN+rVV10": -0.516, "r²SCAN": -0.508, "PBEsol": -0.423, "LDA": -0.481, "one-shot HSE06": -0.558}], "agreement": {"margin": 0.03, "all methods": {"on_each_member's_sign": {"agree": 7, "disagree": 0}, "on_each_pair's_order": {"agree": 20, "disagree": 0, "too_close_to_tell": 1}}, "r²SCAN against r²SCAN+rVV10": {"on_each_member's_sign": {"agree": 7, "disagree": 0}, "on_each_pair's_order": {"agree": 20, "disagree": 0, "too_close_to_tell": 1}, "mean_difference": 0.023, "mean_absolute_difference_as_percent_of_the_mean_size": 3.0, "mean_absolute_difference_in_changes_between_members_as_percent_of_their_mean_size": 3.8}, "PBEsol against r²SCAN+rVV10": {"on_each_member's_sign": {"agree": 7, "disagree": 0}, "on_each_pair's_order": {"agree": 20, "disagree": 0, "too_close_to_tell": 1}, "mean_difference": 0.135, "mean_absolute_difference_as_percent_of_the_mean_size": 16.5, "mean_absolute_difference_in_changes_between_members_as_percent_of_their_mean_size": 13.9}, "LDA against r²SCAN+rVV10": {"on_each_member's_sign": {"agree": 7, "disagree": 0}, "on_each_pair's_order": {"agree": 20, "disagree": 0, "too_close_to_tell": 1}, "mean_difference": 0.111, "mean_absolute_difference_as_percent_of_the_mean_size": 13.6, "mean_absolute_difference_in_changes_between_members_as_percent_of_their_mean_size": 12.4}, "one-shot HSE06 against r²SCAN+rVV10": {"on_each_member's_sign": {"agree": 7, "disagree": 0}, "on_each_pair's_order": {"agree": 20, "disagree": 0, "too_close_to_tell": 1}, "mean_difference": 0.00743, "mean_absolute_difference_as_percent_of_the_mean_size": 3.6, "mean_absolute_difference_in_changes_between_members_as_percent_of_their_mean_size": 6.7}}}, {"quantity": "the change in the top's vacuum level over the bottom's, with the dopants in the top layer, in eV", "methods_and_checks": ["Single points, in VASP unless another code is named, on r²SCAN+rVV10 structures that the learned potential PET-MAD searched, at 0 K with static nuclei. One-shot HSE06 is HSE06's energy and levels on r²SCAN+rVV10's orbitals, without self-consistency. Each member is in the lowest form that was found to keep its phase and its dopants' depth, and their sites in those needn't be alike. It hasn't been checked against measurements. A search with twice the effort, from another seed, found a lower form, by over 0.05 eV a cell, in 3 of 35 of the dopants' depths that keep their phase. The largest gain was 1.05 eV a cell, or 70% of their mean solution energy. A doped film often has several nearly tied forms, and which is lowest can change the vacuum's step by 1 eV, or as much as its whole size."], "members": [{"member": "2 N for O and 1 O vacancy", "r²SCAN+rVV10": -0.5, "r²SCAN": -0.5, "PBEsol": -0.46, "LDA": -0.48}, {"member": "1 Zn for Sn and 1 O vacancy", "r²SCAN+rVV10": -0.69, "r²SCAN": -0.7, "PBEsol": -0.59, "LDA": -0.59}, {"member": "2 Al for Sn and 1 O vacancy", "r²SCAN+rVV10": 0.05, "r²SCAN": 0.05, "PBEsol": 0.05, "LDA": 0.05}, {"member": "2 Ga for Sn and 1 O vacancy", "r²SCAN+rVV10": 0.08, "r²SCAN": 0.09, "PBEsol": 0.1, "LDA": 0.09}, {"member": "2 In for Sn and 1 O vacancy", "r²SCAN+rVV10": -0.83, "r²SCAN": -0.84, "PBEsol": -0.73, "LDA": -0.73}, {"member": "1 Ge for Sn", "r²SCAN+rVV10": 0.22, "r²SCAN": 0.22, "PBEsol": 0.21, "LDA": 0.21}, {"member": "1 Ti for Sn", "r²SCAN+rVV10": -0.6, "r²SCAN": -0.6, "PBEsol": -0.5, "LDA": -0.5}], "agreement": {"margin": 0.05, "all methods": {"on_each_member's_sign": {"agree": 6, "disagree": 0, "too_close_to_tell": 1}, "on_each_pair's_order": {"agree": 19, "disagree": 0, "too_close_to_tell": 2}}, "r²SCAN against r²SCAN+rVV10": {"on_each_member's_sign": {"agree": 6, "disagree": 0, "too_close_to_tell": 1}, "on_each_pair's_order": {"agree": 20, "disagree": 0, "too_close_to_tell": 1}, "mean_difference": -0.00143, "mean_absolute_difference_as_percent_of_the_mean_size": 1.0, "mean_absolute_difference_in_changes_between_members_as_percent_of_their_mean_size": 1.5}, "PBEsol against r²SCAN+rVV10": {"on_each_member's_sign": {"agree": 6, "disagree": 0, "too_close_to_tell": 1}, "on_each_pair's_order": {"agree": 19, "disagree": 0, "too_close_to_tell": 2}, "mean_difference": 0.05, "mean_absolute_difference_as_percent_of_the_mean_size": 12.5, "mean_absolute_difference_in_changes_between_members_as_percent_of_their_mean_size": 11.4}, "LDA against r²SCAN+rVV10": {"on_each_member's_sign": {"agree": 6, "disagree": 0, "too_close_to_tell": 1}, "on_each_pair's_order": {"agree": 19, "disagree": 0, "too_close_to_tell": 2}, "mean_difference": 0.0457, "mean_absolute_difference_as_percent_of_the_mean_size": 11.4, "mean_absolute_difference_in_changes_between_members_as_percent_of_their_mean_size": 11.6}}}, {"quantity": "the solution energy in the middle, against the dopants' and the host's own compounds, in eV for each atom of the first-named dopant", "methods_and_checks": ["Single points, in VASP unless another code is named, on r²SCAN+rVV10 structures that the learned potential PET-MAD searched, at 0 K with static nuclei. One-shot HSE06 is HSE06's energy and levels on r²SCAN+rVV10's orbitals, without self-consistency. Each member is in the lowest form that was found to keep its phase and its dopants' depth, and their sites in those needn't be alike. r²SCAN+rVV10's segregation energies, against 4 estimated from annealed surfaces (Y in ZrO2 and Al2O3, Ca in MgO and Mg in Al2O3): 143% off on average (our mark is 50%), and 3 are too large in size; 4 of 4 have the right sign. This missed our marks. Their trends across dopants, and the solution energies, are unchecked. A search with twice the effort, from another seed, found a lower form, by over 0.05 eV a cell, in 3 of 35 of the dopants' depths that keep their phase. The largest gain was 1.05 eV a cell, or 70% of their mean solution energy."], "members": [{"member": "1 Zn for Sn and 1 O vacancy", "r²SCAN+rVV10": 2.385, "r²SCAN": 2.283, "PBEsol": 2.095, "LDA": 2.242, "one-shot HSE06": 2.236}, {"member": "2 Al for Sn and 1 O vacancy", "r²SCAN+rVV10": 1.138, "r²SCAN": 1.057, "PBEsol": 0.969, "LDA": 1.121, "one-shot HSE06": 1.039}, {"member": "2 Ga for Sn and 1 O vacancy", "r²SCAN+rVV10": 0.917, "r²SCAN": 0.857, "PBEsol": 0.775, "LDA": 0.869, "one-shot HSE06": 0.847}, {"member": "2 In for Sn and 1 O vacancy", "r²SCAN+rVV10": 1.217, "r²SCAN": 1.172, "PBEsol": 1.114, "LDA": 1.128, "one-shot HSE06": 1.11}, {"member": "1 Ge for Sn", "r²SCAN+rVV10": 0.563, "r²SCAN": 0.529, "PBEsol": 0.457, "LDA": 0.609, "one-shot HSE06": 0.611}, {"member": "1 Ti for Sn", "r²SCAN+rVV10": 0.348, "r²SCAN": 0.323, "PBEsol": 0.324, "LDA": 0.444, "one-shot HSE06": 0.377}], "agreement": {"margin": 0.03, "all methods": {"on_each_member's_sign": {"agree": 6, "disagree": 0}, "on_each_pair's_order": {"agree": 14, "disagree": 0, "too_close_to_tell": 1}}, "r²SCAN against r²SCAN+rVV10": {"on_each_member's_sign": {"agree": 6, "disagree": 0}, "on_each_pair's_order": {"agree": 15, "disagree": 0}, "mean_difference": -0.0578, "mean_absolute_difference_as_percent_of_the_mean_size": 5.3, "mean_absolute_difference_in_changes_between_members_as_percent_of_their_mean_size": 4.4}, "PBEsol against r²SCAN+rVV10": {"on_each_member's_sign": {"agree": 6, "disagree": 0}, "on_each_pair's_order": {"agree": 15, "disagree": 0}, "mean_difference": -0.139, "mean_absolute_difference_as_percent_of_the_mean_size": 12.7, "mean_absolute_difference_in_changes_between_members_as_percent_of_their_mean_size": 12.6}, "LDA against r²SCAN+rVV10": {"on_each_member's_sign": {"agree": 6, "disagree": 0}, "on_each_pair's_order": {"agree": 14, "disagree": 0, "too_close_to_tell": 1}, "mean_difference": -0.0258, "mean_absolute_difference_as_percent_of_the_mean_size": 6.7, "mean_absolute_difference_in_changes_between_members_as_percent_of_their_mean_size": 13.2}, "one-shot HSE06 against r²SCAN+rVV10": {"on_each_member's_sign": {"agree": 6, "disagree": 0}, "on_each_pair's_order": {"agree": 15, "disagree": 0}, "mean_difference": -0.058, "mean_absolute_difference_as_percent_of_the_mean_size": 7.6, "mean_absolute_difference_in_changes_between_members_as_percent_of_their_mean_size": 11.5}}}, {"quantity": "the solution energy in the top layer, against the dopants' and the host's own compounds, in eV for each atom of the first-named dopant", "methods_and_checks": ["Single points, in VASP unless another code is named, on r²SCAN+rVV10 structures that the learned potential PET-MAD searched, at 0 K with static nuclei. One-shot HSE06 is HSE06's energy and levels on r²SCAN+rVV10's orbitals, without self-consistency. Each member is in the lowest form that was found to keep its phase and its dopants' depth, and their sites in those needn't be alike. r²SCAN+rVV10's segregation energies, against 4 estimated from annealed surfaces (Y in ZrO2 and Al2O3, Ca in MgO and Mg in Al2O3): 143% off on average (our mark is 50%), and 3 are too large in size; 4 of 4 have the right sign. This missed our marks. Their trends across dopants, and the solution energies, are unchecked. A search with twice the effort, from another seed, found a lower form, by over 0.05 eV a cell, in 3 of 35 of the dopants' depths that keep their phase. The largest gain was 1.05 eV a cell, or 70% of their mean solution energy."], "members": [{"member": "1 Zn for Sn and 1 O vacancy", "r²SCAN+rVV10": 0.415, "r²SCAN": 0.395, "PBEsol": 0.463, "LDA": 0.575, "one-shot HSE06": 0.358}, {"member": "2 Al for Sn and 1 O vacancy", "r²SCAN+rVV10": 0.824, "r²SCAN": 0.77, "PBEsol": 0.78, "LDA": 0.954, "one-shot HSE06": 0.74}, {"member": "2 Ga for Sn and 1 O vacancy", "r²SCAN+rVV10": 0.325, "r²SCAN": 0.279, "PBEsol": 0.269, "LDA": 0.385, "one-shot HSE06": 0.237}, {"member": "2 In for Sn and 1 O vacancy", "r²SCAN+rVV10": 0.027, "r²SCAN": 0.02, "PBEsol": 0.076, "LDA": 0.056, "one-shot HSE06": -0.039}, {"member": "1 Ge for Sn", "r²SCAN+rVV10": 0.416, "r²SCAN": 0.371, "PBEsol": 0.325, "LDA": 0.519, "one-shot HSE06": 0.475}, {"member": "1 Ti for Sn", "r²SCAN+rVV10": -0.253, "r²SCAN": -0.275, "PBEsol": -0.198, "LDA": -0.112, "one-shot HSE06": -0.262}], "agreement": {"margin": 0.03, "all methods": {"on_each_member's_sign": {"agree": 5, "disagree": 1}, "on_each_pair's_order": {"agree": 14, "disagree": 1}}, "r²SCAN against r²SCAN+rVV10": {"on_each_member's_sign": {"agree": 5, "disagree": 0, "too_close_to_tell": 1}, "on_each_pair's_order": {"agree": 14, "disagree": 0, "too_close_to_tell": 1}, "mean_difference": -0.0323, "mean_absolute_difference_as_percent_of_the_mean_size": 8.6, "mean_absolute_difference_in_changes_between_members_as_percent_of_their_mean_size": 5.1}, "PBEsol against r²SCAN+rVV10": {"on_each_member's_sign": {"agree": 5, "disagree": 0, "too_close_to_tell": 1}, "on_each_pair's_order": {"agree": 14, "disagree": 0, "too_close_to_tell": 1}, "mean_difference": -0.0065, "mean_absolute_difference_as_percent_of_the_mean_size": 15.2, "mean_absolute_difference_in_changes_between_members_as_percent_of_their_mean_size": 17.1}, "LDA against r²SCAN+rVV10": {"on_each_member's_sign": {"agree": 5, "disagree": 0, "too_close_to_tell": 1}, "on_each_pair's_order": {"agree": 14, "disagree": 0, "too_close_to_tell": 1}, "mean_difference": 0.104, "mean_absolute_difference_as_percent_of_the_mean_size": 27.6, "mean_absolute_difference_in_changes_between_members_as_percent_of_their_mean_size": 13.9}, "one-shot HSE06 against r²SCAN+rVV10": {"on_each_member's_sign": {"agree": 5, "disagree": 0, "too_close_to_tell": 1}, "on_each_pair's_order": {"agree": 14, "disagree": 0, "too_close_to_tell": 1}, "mean_difference": -0.0408, "mean_absolute_difference_as_percent_of_the_mean_size": 16.1, "mean_absolute_difference_in_changes_between_members_as_percent_of_their_mean_size": 14.6}}}]}